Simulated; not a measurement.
{"material": "amorphous SiO₂/largely crystalline HfO₂ with an oxide layer of 75% Rb and 25% Ti", "family": "dipole layers between amorphous silica and largely crystalline hafnia", "design": {"dopant": "Ti", "codopant": "Rb", "share": 75}, "added_cations_1e14_per_cm2": {"Rb": 5.44, "Ti": 1.81}, "method": "Learned potentials made this structure. NEP89 quenched the two films, and PET-MAD relaxed them, and then, with every mass set to 25 u, melted the middle of the stack at 5000 K, held it at 3200 K for 4.5 ps, cooled it to 1400 K in 9 ps and then to 100 K, and relaxed it. r²SCAN at 500 eV (PAW, Γ point, dipole correction) then relaxed it for up to 12 steps, towards 0.12 eV/Å. Atoms tagged 0 stayed where the potentials put them, and those tagged 2 moved as one body. The undoped stacks' and crystalline oxides' values were calculated beforehand in the DFT code, with the same PAW files. A threshold shift is the vacuum step of a blank, which is the same stack with a layer of HfO₂, less this stack's.", "check_against_measurements": "This method missed its check: for six elements, differences between mean shifts were 0.32 V off, where 0.25 was allowed and predicting no change gives 0.44. That supports a large change's direction, and not its size. The other quantities are unchecked. No measured shift was compared for Rb. Measured with Ti alone, in other stacks: about +0.25 V for 1 nm of its oxide (Maeng et al., Applied Physics Letters 96, 082905, 2010).", "limits": "There is no silicon channel, gate metal or fixed charge, and the layer was put at the interface by hand. The potentials have no explicit long-range electrostatics. PET-MAD's energies favour large dipoles more than r²SCAN's do, so it probably exaggerates differences between layers. The slab's free faces can set its gap. The melt's height is fixed by an assumed volume for each oxide, which the added thickness mostly repeats.", "note": "This is one small glass. Its step scatters from glass to glass by 0.6 to 1.2 V, depending on the layer, so only the mean of many is a prediction. A state's shares are as the DFT code divides it among the atoms, and another division would give other shares.", "zero_of_the_shifts": "The blank only adds HfO₂ to HfO₂, which should shift nothing, yet its vacuum step lies 0.26 ± 0.05 V from that of the stack with no layer, for an unknown cause. So the zero of these shifts is unsure by about that much, and those from the blank were mostly more negative than the measured ones.", "threshold_shift_of_all_cells_V": {"mean": -1.564, "standard_error": 0.106, "cells": 126, "mean_from_the_stack_with_no_layer": -1.302}, "r2SCAN": {"vacuum_step_hafnia_less_silica_eV": -0.74, "slab_gap_eV": 3.797, "highest_filled_state_shares": {"O": 0.93, "Si": 0.04, "Hf": 0.0, "Rb": 0.02, "Ti": 0.0}, "lowest_empty_state_shares": {"O": 0.19, "Si": 0.0, "Hf": 0.03, "Rb": 0.01, "Ti": 0.76}, "threshold_shift_V": -0.176, "largest_force_left_eV_per_angstrom": 0.106, "dopants": {"Rb": {"effective_coordination_number": 5.06, "oxygen_bond_angstrom": 2.907, "share_of_its_oxygens_on_Si": 0.64, "share_of_its_oxygens_on_Hf": 0.36}, "Ti": {"effective_coordination_number": 3.64, "oxygen_bond_angstrom": 1.837, "share_of_its_oxygens_on_Si": 0.14, "share_of_its_oxygens_on_Hf": 0.57}}, "Si_O_Si_bridges": 45, "oxygens_on_one_Si": 7, "O_O_bonds": 0}, "structure_from_the_learned_potentials": {"cell_angstrom": [10.5, 10.5, 30.0], "elements": "O O O O O O O O O O Si O O Si O Si O Si Si Si O O Si O Si Si O O O O O O O O O Si Si Si Si O O O O Si Si Si Si O O O O O O Si O Si Si Si O Si Si O O O Si O O O O O O O O O Hf O O Hf O O O O Hf Hf O Hf Hf O O O O O O O Hf Hf Hf O O O Hf O O O O Hf O O O O O Hf Hf O O O O Hf O O O Hf Hf O O Hf Hf O O O Hf O Hf O O Hf Hf O Hf O Hf O O O O O O O O Rb O Ti Rb Ti O Rb Rb Rb Rb", "tags": "111111010110011001101100110001111110100000001100101011010100010101000000212212122222111121121111122112211112221212222211212122112222211111212211111111111111111", "positions_angstrom": [[3.204, 5.264, 9.224], [3.31, 5.854, 13.266], [8.436, 9.464, 10.291], [10.479, 0.317, 11.215], [9.848, 4.517, 11.111], [8.426, 5.06, 13.286], [4.453, 9.65, 7.075], [0.062, 0.348, 13.904], [8.537, 1.467, 6.627], [8.49, 6.736, 11.414], [2.071, 4.797, 12.878], [7.376, 3.233, 5.314], [0.946, 4.693, 7.316], [4.004, 2.81, 12.4], [6.066, 10.411, 10.846], [6.876, 3.673, 9.237], [5.668, 2.308, 6.839], [4.657, 2.013, 17.17], [2.49, 4.024, 10.102], [7.638, 4.477, 6.355], [7.421, 4.759, 10.247], [6.95, 2.128, 9.742], [7.037, 1.801, 6.099], [3.736, 7.984, 9.134], [9.768, 0.905, 12.672], [9.836, 10.126, 9.862], [4.227, 7.091, 6.728], [0.634, 2.072, 6.907], [2.06, 8.692, 7.209], [7.156, 8.474, 12.475], [5.076, 4.064, 12.484], [1.855, 4.919, 11.281], [8.182, 0.421, 12.462], [9.674, 2.597, 12.848], [8.142, 7.25, 14.522], [10.15, 5.696, 7.339], [7.701, 6.813, 12.964], [1.544, 3.213, 7.645], [5.978, 0.838, 9.486], [6.539, 0.26, 5.722], [0.088, 8.867, 9.041], [5.784, 6.479, 8.704], [7.687, 3.846, 7.853], [4.573, 2.698, 7.965], [4.824, 5.664, 12.51], [4.328, 6.451, 9.515], [0.469, 8.68, 7.459], [9.09, 5.178, 6.214], [4.654, 6.402, 11.08], [5.279, 3.87, 8.879], [4.8, 3.15, 16.115], [10.352, 9.984, 6.683], [3.461, 2.955, 10.83], [7.453, 9.753, 11.55], [9.738, 0.863, 8.814], [9.688, 4.239, 12.709], [5.798, 6.813, 7.097], [8.856, 5.546, 10.357], [4.536, 1.378, 8.92], [9.944, 0.983, 7.213], [3.575, 8.362, 7.545], [6.101, 6.296, 13.234], [6.461, 5.6, 6.268], [0.574, 4.839, 13.505], [6.073, 9.755, 6.938], [4.415, 1.376, 12.794], [9.519, 5.755, 8.832], [6.605, 8.215, 6.786], [3.15, 3.108, 7.304], [6.627, 10.364, 8.354], [1.504, 2.949, 9.232], [10.481, 7.232, 6.942], [4.701, 1.297, 22.869], [2.899, 10.406, 20.977], [1.199, 8.018, 24.259], [1.196, 9.272, 22.675], [8.236, 10.392, 19.097], [6.448, 5.434, 23.158], [2.968, 2.68, 20.623], [1.201, 6.547, 22.871], [6.447, 4.059, 24.629], [8.195, 9.274, 22.676], [9.948, 5.435, 23.158], [4.701, 2.766, 24.26], [6.842, 8.795, 16.716], [1.151, 3.832, 20.517], [9.905, 1.196, 19.505], [9.965, 7.902, 20.63], [8.198, 6.55, 22.868], [6.444, 5.147, 20.946], [1.044, 2.385, 18.978], [1.202, 4.021, 22.679], [8.271, 5.146, 19.071], [6.453, 10.401, 20.99], [2.925, 6.432, 19.428], [1.207, 9.008, 20.521], [2.752, 1.161, 19.267], [2.95, 1.619, 24.686], [2.948, 4.06, 24.637], [1.09, 10.403, 19.036], [8.22, 3.809, 20.545], [9.944, 1.62, 24.686], [2.95, 6.87, 24.686], [8.246, 2.368, 18.966], [3.004, 7.857, 20.834], [6.519, 6.361, 19.193], [2.926, 5.173, 21.03], [6.448, 9.31, 24.634], [8.199, 1.302, 22.86], [4.699, 6.549, 22.867], [6.784, 6.115, 17.075], [9.946, 0.184, 23.159], [4.719, 3.796, 20.516], [6.447, 6.868, 24.685], [9.948, 6.87, 24.684], [4.705, 9.273, 22.674], [4.696, 4.022, 22.677], [2.948, 0.184, 23.158], [1.276, 5.186, 18.991], [9.927, 2.634, 20.904], [1.198, 1.297, 22.875], [4.716, 8.991, 20.6], [4.7, 8.018, 24.258], [9.958, 10.396, 21.054], [2.949, 9.311, 24.627], [8.199, 2.768, 24.255], [6.557, 1.155, 19.312], [6.432, 2.629, 20.735], [8.199, 4.026, 22.673], [6.453, 1.617, 24.683], [8.198, 8.019, 24.26], [9.947, 4.062, 24.63], [6.451, 0.182, 23.158], [9.999, 5.171, 20.961], [1.34, 7.673, 18.912], [9.96, 6.523, 19.066], [8.169, 8.968, 20.538], [4.623, 5.227, 19.052], [1.199, 2.77, 24.263], [5.874, 0.856, 17.187], [2.95, 5.432, 23.163], [9.944, 9.311, 24.631], [8.113, 7.653, 18.974], [6.389, 7.841, 20.732], [4.716, 7.765, 18.724], [4.678, 10.333, 19.101], [9.634, 6.946, 17.074], [4.83, 2.464, 18.81], [2.688, 3.352, 13.276], [4.28, 5.833, 16.028], [4.054, 9.006, 16.208], [7.935, 7.32, 16.393], [7.38, 3.682, 15.502], [5.194, 9.292, 17.399], [3.194, 1.283, 17.284], [5.968, 10.373, 14.36], [2.898, 10.337, 11.093], [1.391, 2.251, 15.434], [0.984, 8.858, 15.82]]}, "structure_after_r2SCAN": {"cell_angstrom": [10.5, 10.5, 30.0], "elements": "O O O O O O O O O O Si O O Si O Si O Si Si Si O O Si O Si Si O O O O O O O O O Si Si Si Si O O O O Si Si Si Si O O O O O O Si O Si Si Si O Si Si O O O Si O O O O O O O O O Hf O O Hf O O O O Hf Hf O Hf Hf O O O O O O O Hf Hf Hf O O O Hf O O O O Hf O O O O O Hf Hf O O O O Hf O O O Hf Hf O O Hf Hf O O O Hf O Hf O O Hf Hf O Hf O Hf O O O O O O O O Rb O Ti Rb Ti O Rb Rb Rb Rb", "tags": "111111010110011001101100110001111110100000001100101011010100010101000000212212122222111121121111122112211112221212222211212122112222211111212211111111111111111", "positions_angstrom": [[3.185, 5.282, 9.166], [3.277, 5.83, 13.205], [8.42, 9.456, 10.237], [10.467, 0.287, 11.211], [9.827, 4.462, 11.071], [8.382, 5.02, 13.226], [4.453, 9.65, 7.075], [-0.01, 0.32, 13.899], [8.537, 1.467, 6.627], [8.53, 6.73, 11.384], [2.032, 4.784, 12.815], [7.376, 3.233, 5.314], [0.946, 4.693, 7.316], [3.968, 2.799, 12.346], [6.047, 10.404, 10.828], [6.876, 3.673, 9.237], [5.668, 2.308, 6.839], [4.622, 2.02, 16.81], [2.48, 4.056, 10.066], [7.638, 4.477, 6.355], [7.412, 4.766, 10.242], [6.955, 2.126, 9.735], [7.037, 1.801, 6.099], [3.736, 7.984, 9.134], [9.732, 0.877, 12.646], [9.828, 10.119, 9.851], [4.227, 7.091, 6.728], [0.634, 2.072, 6.907], [2.06, 8.692, 7.209], [7.082, 8.431, 12.358], [5.058, 4.028, 12.487], [1.816, 4.953, 11.224], [8.162, 0.381, 12.408], [9.644, 2.563, 12.823], [8.192, 7.299, 14.365], [10.15, 5.696, 7.339], [7.671, 6.809, 12.878], [1.544, 3.213, 7.645], [5.978, 0.838, 9.486], [6.539, 0.26, 5.722], [0.088, 8.867, 9.041], [5.784, 6.479, 8.704], [7.687, 3.846, 7.853], [4.573, 2.698, 7.965], [4.808, 5.624, 12.482], [4.32, 6.444, 9.494], [0.469, 8.68, 7.459], [9.09, 5.178, 6.214], [4.633, 6.358, 11.054], [5.279, 3.87, 8.879], [4.794, 3.149, 15.754], [10.352, 9.984, 6.683], [3.475, 3.016, 10.776], [7.428, 9.723, 11.487], [9.738, 0.863, 8.814], [9.648, 4.203, 12.67], [5.798, 6.813, 7.097], [8.859, 5.526, 10.34], [4.536, 1.378, 8.92], [9.944, 0.983, 7.213], [3.575, 8.362, 7.545], [6.084, 6.279, 13.186], [6.461, 5.6, 6.268], [0.537, 4.812, 13.449], [6.073, 9.755, 6.938], [4.333, 1.337, 12.67], [9.519, 5.755, 8.832], [6.605, 8.215, 6.786], [3.15, 3.108, 7.304], [6.627, 10.364, 8.354], [1.504, 2.949, 9.232], [10.481, 7.232, 6.942], [4.653, 1.228, 22.488], [2.842, 10.356, 20.594], [1.15, 7.949, 23.877], [1.148, 9.203, 22.294], [8.196, 10.365, 18.722], [6.399, 5.364, 22.777], [2.924, 2.631, 20.238], [1.153, 6.477, 22.49], [6.399, 3.99, 24.247], [8.146, 9.205, 22.294], [9.9, 5.366, 22.777], [4.652, 2.697, 23.879], [6.781, 8.813, 16.441], [1.109, 3.774, 20.142], [9.861, 1.157, 19.13], [9.911, 7.853, 20.254], [8.15, 6.48, 22.487], [6.401, 5.094, 20.577], [0.992, 2.352, 18.591], [1.153, 3.952, 22.297], [8.221, 5.115, 18.719], [6.397, 10.353, 20.598], [2.882, 6.399, 19.086], [1.156, 8.967, 20.148], [2.708, 1.123, 18.89], [2.902, 1.55, 24.305], [2.9, 3.991, 24.256], [1.049, 10.363, 18.642], [8.173, 3.755, 20.171], [9.895, 1.551, 24.304], [2.902, 6.801, 24.305], [8.206, 2.344, 18.577], [2.957, 7.812, 20.487], [6.47, 6.333, 18.854], [2.877, 5.113, 20.653], [6.4, 9.241, 24.252], [8.15, 1.233, 22.479], [4.65, 6.48, 22.486], [6.748, 6.119, 16.764], [9.898, 0.115, 22.778], [4.678, 3.758, 20.141], [6.399, 6.799, 24.304], [9.9, 6.801, 24.303], [4.656, 9.204, 22.292], [4.647, 3.952, 22.296], [2.9, 0.115, 22.777], [1.236, 5.147, 18.631], [9.882, 2.572, 20.531], [1.149, 1.228, 22.494], [4.664, 8.961, 20.225], [4.652, 7.949, 23.877], [9.919, 10.341, 20.665], [2.9, 9.242, 24.246], [8.15, 2.699, 23.873], [6.514, 1.129, 18.935], [6.391, 2.582, 20.365], [8.15, 3.957, 22.291], [6.405, 1.548, 24.302], [8.149, 7.95, 23.878], [9.898, 3.993, 24.248], [6.402, 0.112, 22.776], [9.954, 5.104, 20.586], [1.308, 7.64, 18.557], [9.933, 6.456, 18.725], [8.125, 8.932, 20.15], [4.586, 5.211, 18.696], [1.15, 2.701, 23.881], [5.833, 0.859, 16.852], [2.901, 5.363, 22.782], [9.895, 9.242, 24.25], [8.065, 7.633, 18.567], [6.345, 7.803, 20.362], [4.656, 7.749, 18.377], [4.602, 10.322, 18.74], [9.65, 6.853, 16.771], [4.801, 2.466, 18.442], [2.629, 3.327, 13.189], [4.26, 5.833, 15.813], [3.992, 8.965, 15.862], [7.931, 7.345, 16.208], [7.478, 3.671, 15.548], [5.122, 9.27, 17.066], [3.16, 1.29, 16.918], [5.976, 10.463, 14.18], [2.874, 10.188, 11.146], [1.193, 2.356, 15.34], [1.02, 8.946, 15.754]]}, "run_times": ["melt and quench of 2 cells with the learned potential PET-MAD, 64 runs (159 atoms): 2,963 to 5,869 s each on 4 vCPUs (AMD EPYC, Intel Xeon).", "r²SCAN relaxation, 126 runs (159 atoms): 98 to 1,283 s each on 16 vCPUs (AMD EPYC, Intel Xeon).", "HSE06 single point, 4 runs (159 atoms): 597 to 708 s each on 16 vCPUs (AMD EPYC)."]}